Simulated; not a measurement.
{"formula": "Bi2Cu2O2TeS", "space_group": "P4mm", "property": "Seebeck coefficient against doping and temperature", "of": {"carriers": "electrons"}, "method": {"name": "Boltzmann equation at a constant relaxation time, on r²SCAN's bands with spin–orbit coupling", "program": "The DFT code and BoltzTraP2 26.3.1", "known_error": "In our tests on six undoped semimetals at 300 K, it had the wrong sign in four, and missed the measured coefficients by 9 to 177 μV/K. In later tests with the DFT code on ScAs and WSi₂, whose bands overlap by over 1 eV, it had the right signs, and missed their small coefficients by up to 7 μV/K. In our tests on 18 doped crystals with gaps under 1 eV in r²SCAN, it missed 76 measured coefficients by 24 μV/K in the median, and nine in ten by under 100. Our checks add no k-points between the lines that a note describes, so a value can occasionally be off by several times what they show, above all where many bands cross near an edge, as in a supercell."}, "notes": ["Each mass is that of one parabolic band with as many electrons and the same conductivity or Seebeck coefficient. Those are of the electrons alone, and count the undoped crystal's own among them.", "While one sign of carrier conducts, the coefficient depends on how the relaxation time changes with energy, and not on its length. The second set of values has scattering in proportion to the density of states, which in doped crystals missed measurements by more, nearly always falling short, and sometimes had the wrong sign.", "Doping only moves the Fermi level in the static crystal's bands, which is crude at 10²¹ per cm³. Phonon drag and polarons are left out, and whether the crystal can be so doped or so heated isn't calculated.", "The remaining notes are on the crystal's structure and ground state.", "r²SCAN binds monovalent Cu in oxides too weakly against divalent Cu and the metal, by about 0.1 eV for each Cu atom in our test against measurement. So it makes Cu₂O unstable against CuO and Cu, though the real one is stable.", "The ground state's two gaps alone don't show whether spin–orbit coupling has inverted the bands.", "r²SCAN puts Cu's and Ag's filled d levels too high, so such a compound's gap is typically 0.6 to 1.1 eV too narrow, and can close.", "With spin–orbit coupling a gap in r²SCAN is usually too narrow, unless the bands are inverted, so it needn't be nearer the real one than the gap without."], "caution": "Some of these results are doubtful; see the notes after them.", "values": {"net_doping_per_cm3": [1e+18, 1e+19, 1e+20, 1e+21], "seebeck_coefficient_microvolt_per_K": {"300 K": [26, -57, -77, -38], "600 K": [26, 12, -81, -70], "900 K": [4, -2, -54, -96]}, "seebeck_coefficient_with_scattering_by_density_of_states_microvolt_per_K": {"300 K": [-116, -108, -58, 1], "600 K": [-107, -106, -81, 6], "900 K": [-86, -85, -75, 0]}, "seebeck_coefficient_by_axis_microvolt_per_K": {"a": {"300 K": [25, -58, -76, -33], "600 K": [26, 12, -78, -62], "900 K": [11, 6, -44, -87]}, "c": {"300 K": [61, 10, -83, -64], "600 K": [41, 16, -214, -111], "900 K": [-156, -164, -232, -144]}}, "conductivity_over_relaxation_time_1e18_per_ohm_m_s": {"300 K": [1.4, 1.5, 6.6, 48], "600 K": [5.8, 5.8, 7.7, 46], "900 K": [11, 11, 12, 43]}, "conductivity_over_relaxation_time_by_axis_1e18_per_ohm_m_s": {"a": {"300 K": [2.0, 2.3, 9.7, 60], "600 K": [8.4, 8.5, 11, 58], "900 K": [16, 16, 17, 54]}, "c": {"300 K": [0.097, 0.1, 0.17, 24], "600 K": [0.38, 0.38, 0.52, 22], "900 K": [1.4, 1.4, 1.8, 21]}}, "undoped_seebeck_coefficient_microvolt_per_K": {"300 K": 36, "600 K": 28, "900 K": 5}, "undoped_seebeck_coefficient_with_scattering_by_density_of_states_microvolt_per_K": {"300 K": -116, "600 K": -107, "900 K": -86}, "undoped_seebeck_coefficient_by_axis_microvolt_per_K": {"a": {"300 K": 36, "600 K": 27, "900 K": 12}, "c": {"300 K": 68, "600 K": 44, "900 K": -154}}, "undoped_conductivity_over_relaxation_time_1e18_per_ohm_m_s": {"300 K": 1.4, "600 K": 5.8, "900 K": 11}, "undoped_conductivity_over_relaxation_time_by_axis_1e18_per_ohm_m_s": {"a": {"300 K": 2.0, "600 K": 8.4, "900 K": 16}, "c": {"300 K": 0.096, "600 K": 0.38, "900 K": 1.4}}, "undoped_carriers_of_each_sign_per_cm3": {"300 K": 1.1e+19, "600 K": 5.5e+19, "900 K": 1.2e+20}, "fermi_level_above_the_conduction_band_bottom_eV": {"300 K": [0.02, 0.03, 0.13, 0.45], "600 K": [0.06, 0.07, 0.12, 0.44], "900 K": [0.1, 0.1, 0.14, 0.41]}, "conductivity_mass_in_electron_masses": {"300 K": [0.37, 0.37, 0.43, 0.59], "600 K": [0.44, 0.44, 0.46, 0.62], "900 K": [0.5, 0.5, 0.51, 0.66]}, "seebeck_mass_in_electron_masses": {"300 K": [0.59, 0.6, 0.58, 1.3], "600 K": [0.6, 0.6, 0.61, 1.2], "900 K": [0.7, 0.7, 0.73, 1.2]}, "highest_power_factor_over_relaxation_time_1e10_W_per_m_K2_s": {"300 K": 6.9, "600 K": 22, "900 K": 40}, "doping_at_that_power_factor_per_cm3": {"300 K": 1e+21, "600 K": 1e+21, "900 K": 1e+21}, "seebeck_coefficient_at_that_power_factor_microvolt_per_K": {"300 K": -38, "600 K": -70, "900 K": -96}, "with_a_coefficient_of_at_least_100_microvolt_per_K": {"highest_power_factor_over_relaxation_time_1e10_W_per_m_K2_s": {"300 K": 4.4, "900 K": 38}, "doping_at_that_power_factor_per_cm3": {"300 K": 6e+19, "900 K": 9e+20}, "seebeck_coefficient_at_that_power_factor_microvolt_per_K": {"300 K": -102, "900 K": -100}}, "gap_of_these_bands_eV": 0.05}, "structure": {"cell": {"a": 3.95, "c": 9.153}, "sites": [["Bi", "1a", 0, 0, 0], ["Bi", "1b", 0.5, 0.5, 0.2714], ["Cu", "2c", 0.5, 0, 0.6741], ["O", "2c", 0.5, 0, 0.1291], ["Te", "1a", 0, 0, 0.4708], ["S", "1b", 0.5, 0.5, 0.8112]], "relaxed_in": "r²SCAN", "starting_structure": "a calculated one from the Open Quantum Materials Database"}, "ground_state": {"method": "r²SCAN", "program": "dft", "energy_above_hull_meV_per_atom": 20, "magnetic_order": "none"}, "notes_on_the_results": {"notes": ["The undoped crystal's own electrons and holes change the coefficient by 10 μV/K or more up to 10¹⁹ per cm³ at 300 K, up to 10²⁰ at 600 K and up to 10²⁰ at 900 K, and the second set's often at heavier doping and lower temperature too. Those values, of which some even have their sign reversed, hang on the gap, and on giving electrons and holes the same relaxation time. r²SCAN usually makes a gap too narrow. HSE06 gives these bands a gap of 0.27 eV.", "The bands have a gap of 0.05 eV, against a gap of 0.28 eV without spin–orbit coupling. A narrow gap or an overlap can change much with the method, and these results with it.", "Within 0.3 eV of their bottom, the conduction bands have minima at Z (one valley) and at M (one valley, 0.22 eV higher). Valleys with a barrier of under 15 meV between them count as one. Where two bands cross, the interpolation can make the crossing look like a valley.", "The sums count the calculated bands' states within 1.2 eV of the band edges, with BoltzTraP2's limit on the Fermi function's argument (fd._FD_XMAX) set to 60. For the second set, our script finds the mean squared velocity at each energy in bins of 0.005 meV, on up to eight randomly shifted k-meshes.", "BoltzTraP2 interpolated the bands from 1,483 k-points that symmetry leaves distinct, and misses further points near the edges by about 1 meV. The crystal's lattice planes lie up to 9.2 Å apart, so each k-point near a band edge was put on a line of 16 across the zone, at right angles to those planes. As a check, the sums were repeated with lines of half as many, and with a Fourier series that is smoother from one line to the next, and on a coarser mesh of the interpolated bands, each time with other random shifts. That changes the given tables of Seebeck coefficients and conductivities by 3% or less, with a coefficient's size taken as at least 86 μV/K and at most 500.", "The undoped values hang on the gap, and the coefficient above all on the assumption that electrons and holes have the same relaxation time. At 300, 600 and 900 K the two sets disagree even in its sign, so the bands alone don't settle it.", "The values without an axis are for grains of all orientations side by side. It can conduct under 5% as well along c as it does at best, so the coefficient there is of little use, and a few carriers of the other sign can set it.", "The highest power factor is sought among the dopings of 10¹⁷ to 10²¹ per cm³ that give the coefficient the carriers' own sign, and leave the Fermi level within 0.5 eV of the gap. At 300, 600 and 900 K it is still rising at one of those limits. At 300, 600 and 900 K its coefficient is under 100 μV/K in size, so the carriers' own conduction of heat would leave a poor thermoelectric."]}, "run_times": {"this_property": ["r²SCAN+SOC single point with band energies, 4 runs (8 atoms, 128 k-points): from 14 s (bands at 139 k-points) to 89 s (bands at 246 k-points) on 16 vCPUs, summing to 3.0 min.", "r²SCAN+SOC single point with band energies, 4 runs (8 atoms, 128 k-points, bands at 213 k-points): 4.9 to 6.6 min each on 4 vCPUs (Intel Xeon), summing to 23 min.", "BoltzTraP2, band interpolation and Boltzmann transport, 4 runs (8 atoms, 12 bands): from 33 s to 72 s (both of those: 1,483 irreducible k-points) on 4 vCPUs (Intel Xeon), summing to 3.3 min.", "BoltzTraP2, band interpolation and search for valleys (8 atoms, 12 bands, 637 irreducible k-points): 22 s on 4 vCPUs (Intel Xeon).", "Together these used 2.6 vCPU-hours."]}}